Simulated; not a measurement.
{"formula": "Ba6Sn2OS", "space_group": "Fm-3m", "property": "optical response and colour of a metal", "method": {"name": "r²SCAN+rVV10", "program": "dft", "known_error": "In our tests on 21 metals, its reflectance near 633 nm missed the measured one by 4 percentage points in the median, but by 19 to 28 in copper, TiN and AuAl₂, and in an earlier test by 38 in VN."}, "notes": ["The spectrum is that of independent particles, without local fields or spin–orbit coupling. The free electrons' damping isn't calculated, but taken as 0.1 eV. The transitions between bands are smeared by 0.1 eV, and their lifetimes, which would smooth peaks and dips, are left out.", "A reflectance is a flat surface's at normal incidence, and the colour is that of its mirror reflection in daylight. They and ε are means over polarisations. The film is free-standing and has that mean ε, and the sunlight is AM1.5G. The sphere is far smaller than the wavelength, and a value for a range is a mean over photon energy. The dip is the lowest clear local minimum from 390 to 750 nm, and its place is only rough."], "caution": "Some of these results are doubtful; see the notes after them.", "values": {"unscreened_plasma_energy_of_free_electrons_eV": null, "lowest_plasmon_eV": null, "interband_onset_eV": null, "reflectance_percent": {"450 nm": 32, "550 nm": 42, "633 nm": 42, "650 nm": 41}, "permittivity_at_633_nm": {"ε1": 6.5, "ε2": 14}, "dip_in_reflectance": {"wavelength_nm": 440, "reflectance_percent": 31}, "interband_ε2": {"0.5 eV": 14, "0.75 eV": 13, "1 eV": 12, "1.25 eV": 11, "1.5 eV": 10, "2 eV": 14, "3 eV": 9.0, "5 eV": 3.4}, "colour_CIELAB": {"L*": 71, "a*": -4, "b*": 10, "C*": 10}, "sunlight_absorbed_by_an_opaque_piece_percent": 61, "daylight_through_a_10_nm_film_percent": 36, "absorption_of_a_small_sphere_in_water_um2_per_um3": {"400 to 700 nm": 19, "700 to 1350 nm": 5.7}, "mean_interband_ε2_from_800_to_2500_nm": 12}, "structure": {"cell": {"a": 11.356}, "sites": [["Ba", "24e", 0.2374, 0, 0], ["Sn", "8c", 0.25, 0.25, 0.25], ["O", "4a", 0, 0, 0], ["S", "4b", 0.5, 0.5, 0.5]], "relaxed_in": "r²SCAN+rVV10", "starting_structure": "a calculated one from the Alexandria database"}, "ground_state": {"method": "r²SCAN+rVV10", "program": "dft", "energy_above_hull_meV_per_atom": 89, "magnetic_order": "none"}, "notes_on_the_results": {"notes": ["In this method it is a semimetal, whose few free carriers depend on how the Fermi level is smeared. Their plasma energy comes out about 0.3 eV, which is too rough to count as a value, and the plasmon gets none either.", "Up to 8 eV, the mean ε₂ of the transitions between bands has local peaks of 14 at 2.0 eV, 11 at 3.2 eV and 6.4 at 4.3 eV. It is already over 1 at 0.3 eV, the lowest energy that is looked at, so no onset is given.", "Between 0.5 and 5 eV, a small sphere of it in water absorbs with its most prominent peak at 3.88 eV, where its cross-section for each volume is 66 μm² per μm³ and ε is −0.88 + 4.9i. By 5 eV that cross-section has risen further, to 109. The sphere's plasmon needs ε₁ near −3.5 and a small ε₂.", "The remaining notes are on the crystal's structure and ground state.", "The ground state's bands, in r²SCAN+rVV10, touch or overlap only slightly, and that functional can close a real gap."]}, "run_times": {"this_property": ["r²SCAN+rVV10 single point with independent-particle optics (10 atoms, 6×6×6 k-mesh, 177 bands, k·p interpolation between the k-points): 51 s on 4 vCPUs (AMD EPYC)."]}}